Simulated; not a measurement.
{"formula": "Zr2RhIrBi2", "space_group": "Pm", "property": "Mössbauer parameters", "of": {"nucleus": "193Ir"}, "method": {"name": "r²SCAN", "program": "dft", "known_error": "These runs use's own PAW data, which differ from the ground state's."}, "notes": ["Spin–orbit coupling is left out, which can move the gradients at and beside Ir and Bi. In our tests it moved some heavy elements' by next to nothing, and Bi's in Bi₂Se₃ by over half.", "The line was fitted to shifts from −2.26 to +0.26 mm/s, so one outside that range may be further off."], "caution": "The crystal's structure or ground state is in some doubt; see the notes after the results.", "structure": {"cell": {"a": 7.871, "b": 4.544, "c": 15.067, "beta": 100.01}, "sites": [["Zr", "1a", 0, 0, 0], ["Zr", "1a", 0.249, 0, 0.749], ["Zr", "1a", 0.4984, 0, 0.4986], ["Zr", "1a", 0.7494, 0, 0.2493], ["Zr", "1b", 0.002, 0.5, 0.5001], ["Zr", "1b", 0.2513, 0.5, 0.2501], ["Zr", "1b", 0.5012, 0.5, 0.0001], ["Zr", "1b", 0.7519, 0.5, 0.7498], ["Rh", "1a", 0.0628, 0, 0.1879], ["Rh", "1a", 0.5632, 0, 0.6868], ["Rh", "1a", 0.8128, 0, 0.4366], ["Rh", "1b", 0.5635, 0.5, 0.1878], ["Ir", "1a", 0.3128, 0, 0.9371], ["Ir", "1b", 0.0625, 0.5, 0.687], ["Ir", "1b", 0.3124, 0.5, 0.4367], ["Ir", "1b", 0.8131, 0.5, 0.9369], ["Bi", "1a", 0.122, 0, 0.3737], ["Bi", "1a", 0.3755, 0, 0.1261], ["Bi", "1a", 0.6245, 0, 0.8732], ["Bi", "1a", 0.8719, 0, 0.623], ["Bi", "1b", 0.1261, 0.5, 0.8749], ["Bi", "1b", 0.3787, 0.5, 0.6255], ["Bi", "1b", 0.6282, 0.5, 0.3745], ["Bi", "1b", 0.8763, 0.5, 0.1261]], "relaxed_in": "r²SCAN", "starting_structure": "a calculated one from the Open Quantum Materials Database"}, "values": {"sites": {"Ir1": {"isomer_shift_mm_per_s": 0.29, "quadrupole_splitting_mm_per_s": 0.04, "Vzz_1e21_V_per_m2": 0.23, "asymmetry": 0.19, "Vzz_axis": "along its bonds to Bi and Zr"}, "Ir2": {"isomer_shift_mm_per_s": 0.33, "quadrupole_splitting_mm_per_s": 0.04, "Vzz_1e21_V_per_m2": 0.21, "asymmetry": 0.76, "Vzz_axis": "at 33° to its shortest bond (to Zr)"}, "Ir3": {"isomer_shift_mm_per_s": 0.35, "quadrupole_splitting_mm_per_s": 0.02, "Vzz_1e21_V_per_m2": 0.145, "asymmetry": 0.65, "Vzz_axis": "at 25° to its shortest bond (to Zr)"}, "Ir4": {"isomer_shift_mm_per_s": 0.31, "quadrupole_splitting_mm_per_s": 0.03, "Vzz_1e21_V_per_m2": 0.2, "asymmetry": 0.39, "Vzz_axis": "along c (along its bonds to Bi and Zr)"}}, "mean_isomer_shift_mm_per_s": 0.32}, "ground_state": {"method": "r²SCAN", "program": "dft", "energy_above_hull_meV_per_atom": 0, "magnetic_order": "none"}, "notes_on_the_results": {"notes": ["The parameters are for atoms at rest. Velocities are for the γ ray of 73 keV. The splitting has the sign of eQVzz, for the ground level's tabulated quadrupole moment Q of +751 mb (Stone, IAEA, INDC(NDS)-0833, 2021). A site's number counts its element's sites in the structure's order.", "By Löwdin's projections in the DFT code, Ir1's d orbitals hold 8.17 electrons, and dxy + dx²−y² − (dxz + dyz)/2 − dz² is 0.00, with z along the axis of Vzz; Ir2's d orbitals hold 8.16 electrons, and dxy + dx²−y² − (dxz + dyz)/2 − dz² is 0.00, with z along the axis of Vzz; Ir4's d orbitals hold 8.16 electrons, and dxy + dx²−y² − (dxz + dyz)/2 − dz² is 0.00, with z along the axis of Vzz. These counts move charge from anions to cations, so they compare only between sites with like neighbours, and to about 0.03 electron. A positive imbalance makes Vzz more positive, but uneven p orbitals, which aren't counted, often outweigh it.", "The isomer shift is against Ir metal, from the density at the nucleus by a straight line that is fitted to the measured shifts of 7 sites. So few sites make the known error itself unsure, and five of them are complex ions, which we calculated in salts of our own choice.", "The remaining notes are on the crystal's structure and ground state.", "The ground state's band edges weren't searched for again with spin–orbit coupling, so its gap with that may be too wide.", "Spin–orbit coupling narrows the gap in r²SCAN little, if at all. In our tests on such compounds of Pb, Bi or Po, that gap was typically 20 to 30% narrower than HSE06's, which may itself be too wide."]}, "run_times": {"this_property": ["r²SCAN single point with electric field gradients (24 atoms, 64 k-points): 3.1 min on 4 vCPUs (Intel Xeon).", "r²SCAN single point (24 atoms, 64 k-points): 52 s on 16 vCPUs (AMD EPYC).", "Together these used 26 vCPU-minutes."]}}